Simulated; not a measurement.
{"formula": "NbVIr2Sn2", "space_group": "Pm", "property": "refractive index and optical absorption", "method": {"name": "r²SCAN by independent particles, moved to HSE06's gap, without excitons, local fields, phonons or spin–orbit coupling", "program": "dft", "known_error": "In our tests on 54 crystals with direct gaps over 1.2 eV, it missed the refractive index measured below the gap by 3% on average, while Abbe numbers were about a quarter too high, and absorption near the edge was often only half the measured."}, "notes": ["If p, d or f levels of Ir form a band edge, spin–orbit coupling mixes them, which can brighten a weak or forbidden transition, though not one that parity forbids.", "The onsets share the error of HSE06's gap. In our tests on nine compounds of Pd, Pt or Ir without moments, none an oxide, fluoride or chloride, HSE06 missed the measured gap by 0.3 eV on average, either way.", "Coordinates of k are in the reciprocal axes of the conventional cell.", "The remaining notes are on the crystal's structure and ground state.", "In an intermetallic compound, boride, carbide or silicide of a transition metal, the gap in r²SCAN can be too wide as well as too narrow."], "caution": "Some of these results are doubtful; see the notes after them.", "structure": {"cell": {"a": 8.664, "b": 4.338, "c": 12.999, "beta": 109.47}, "sites": [["Nb", "1a", 0, 0, 0], ["Nb", "1a", 0.2509, 0, 0.4986], ["Nb", "1a", 0.5014, 0, 0.0001], ["Nb", "1b", 0.1245, 0.5, 0.7486], ["V", "1a", 0.7482, 0, 0.4967], ["V", "1b", 0.3765, 0.5, 0.25], ["V", "1b", 0.6246, 0.5, 0.7466], ["V", "1b", 0.8749, 0.5, 0.2498], ["Ir", "1a", 0.1868, 0, 0.8744], ["Ir", "1a", 0.44, 0, 0.3722], ["Ir", "1a", 0.6878, 0, 0.8715], ["Ir", "1a", 0.9345, 0, 0.3736], ["Ir", "1b", 0.0632, 0.5, 0.1283], ["Ir", "1b", 0.3166, 0.5, 0.624], ["Ir", "1b", 0.566, 0.5, 0.1274], ["Ir", "1b", 0.8081, 0.5, 0.6209], ["Sn", "1a", 0.1257, 0, 0.2512], ["Sn", "1a", 0.378, 0, 0.749], ["Sn", "1a", 0.6265, 0, 0.2502], ["Sn", "1a", 0.8701, 0, 0.7446], ["Sn", "1b", 0.2519, 0.5, 0.0032], ["Sn", "1b", 0.5015, 0.5, 0.4958], ["Sn", "1b", 0.7504, 0.5, 0.9986], ["Sn", "1b", 0.9965, 0.5, 0.4973]], "relaxed_in": "r²SCAN", "starting_structure": "a calculated one from the Open Quantum Materials Database"}, "values": {"refractive_index_at_long_wavelengths": 4.39, "electronic_permittivity": 19.3, "refractive_index_at_589_nm": 7.34, "refractive_index_at_589_nm_by_polarisation": {"along b": 7.22, "perpendicular to the ab plane": 7.23, "along a": 7.56}, "birefringence_at_long_wavelengths": 0.021, "birefringence_at_589_nm": 0.339, "abbe_number": null, "onset_of_direct_absorption_at_1_per_μm_eV": 1.77, "onset_above_band_gap_eV": 0.61, "onset_of_direct_absorption_at_10_per_μm_eV": 1.97, "direct_absorption_at_589_nm_per_μm": 37, "efficiency_of_an_ideal_solar_cell_0.5_μm_thick_by_direct_absorption_percent": 17.6}, "ground_state": {"method": "r²SCAN", "program": "dft", "energy_above_hull_meV_per_atom": 30, "magnetic_order": "none"}, "notes_on_the_results": {"notes": ["Every transition is moved up by 0.67 eV, which makes the least direct gap 1.34 eV, as in HSE06. The band gap in HSE06 is 1.16 eV, and without phonons nothing is absorbed between the two.", "The transition across r²SCAN's least direct gap, at the zone-boundary point k = (0, 0.5, 0.5), is forbidden or nearly so: its Kane energy 2|p|²/m is under 0.01 eV. The first transition at that point whose mean Kane energy is 1 eV or more lies 0.59 eV higher.", "Direct absorption that is under 1 per μm, but can still matter in a thick piece, begins at the least direct gap of 1.34 eV.", "The polarisations' onsets lie close together: their spread, from where one reaches 1 per μm to where all do, is 0.07 eV.", "Up to 8 eV, the mean ε₂, smoothed by 0.1 eV, has peaks of 38 at 2.3 eV, 19 at 5.1 eV and 7.9 at 7.2 eV.", "Light of 589 nm lies above the direct gap, so the index there is the real part of a complex one, which we haven't tested and which can change fast with the wavelength. The mean index doesn't rise from 656 nm to 486, where it is 6.22 and 4.89, so it has no Abbe number.", "Sunlight (AM1.5G) offers 41.9 mA/cm² above the band gap of 1.16 eV, of which a film 500 nm thick on a mirror, with no reflection at its front, absorbs 22.4 by direct transitions. With only the radiative loss of a perfect absorber with that gap, a film's efficiency would be 17.6%.", "Spin–orbit coupling, which is left out, narrows the least direct gap by 0.07 eV, and may move the onsets by as much."]}, "run_times": {"this_property": ["HSE06 single point with band energies (24 atoms, 36 k-points, bands at 6 k-points): 2.1 min on 32 vCPUs (Intel Xeon).", "r²SCAN single point with independent-particle optics (24 atoms, 80 k-points, 346 bands, k·p interpolation between the k-points): 2.6 min on 16 vCPUs (AMD EPYC).", "r²SCAN single point with independent-particle optics (24 atoms, 80 k-points, 1 k-point for the optics, 114 empty bands): 2.5 min on 16 vCPUs (Intel Xeon).", "Together these used 2.5 vCPU-hours."]}}